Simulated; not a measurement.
{"formula": "SrCaBiAmO6", "space_group": "P-1", "property": "magnetic ground state among collinear orders", "method": {"name": "r²SCAN", "program": "dft", "known_error": "On compounds of Ce, Yb and the actinides in our tests, it told rightly whether a magnet has a net moment or is an antiferromagnet in 29 of 41, and gave moments to 30 of 43 that have no magnetic order."}, "notes": ["The moments are spins alone, and a site's is that within a sphere whose radius is about 0.4 of its atom's shortest bond.", "A label such as Am1 counts that element's sites, in the structure's order.", "The values with spin–orbit coupling rest on a further run, with no atom moved and the spins started along c. All the others leave it out.", "Nearly all the compounds of Am from which the hull is built are copies of like elements' compounds, so a missing competing phase is likelier than usual.", "A partly filled 5f shell has several states in r²SCAN, and a calculation can end in one that is up to 0.1 eV per atom above the lowest, with another gap and another ranking of the magnetic orders. In our tests against measurement, r²SCAN bound trivalent americium too weakly, by about 0.8 eV for each Am atom, and tetravalent by 0.4. So it can make americium divalent where it really isn't.", "The moments on americium are the spins alone, without the orbital moment. In trivalent americium, the usual kind, the orbital moment cancels the spin, so americium may really have no moment.", "The fillings of the 5f orbitals in these states weren't compared, so some of the difference between them may not be a coupling of the spins.", "r²SCAN puts the filled 5f levels of americium too high and the empty ones too low, so the real gap may be much wider than r²SCAN's, as it was by 1.5 to 2 eV in our tests of three dioxides."], "caution": "Some of these results are doubtful; see the notes after them.", "values": {"magnetic_order": "antiferromagnetic", "kind_of_order_is_decided_in_this_method": true, "net_moment_μB_per_formula_unit": 0.0, "site_moments_μB": {"Am1": [4.12, -4.12], "Am2": [4.12, -4.12], "O1": [0.08, -0.08], "O2": [0.07, -0.07], "O3": [0.08, -0.08], "O4": [0.08, -0.08], "O5": [0.07, -0.07], "O6": [0.08, -0.08]}, "with_spin_orbit": {"sizes_of_spin_moments_μB": {"Am": 3.9}}, "without_it_on_the_same_k_points": {"sizes_of_spin_moments_μB": {"Am": 4.12}}, "list_of_orders": [{"order": "the ground state's order (spins opposed in all of the Am1–Am1 pairs at 5.87 Å, all of the Am2–Am2 pairs at 5.87 Å, half of the Am1–Am2 pairs at 5.98 Å and none of the Am1–Am1 pairs at 6.09 Å)", "energy_meV_per_magnetic_atom": -24}, {"order": "spins opposed in none of the Am1–Am1 pairs at 5.87 Å, none of the Am2–Am2 pairs at 5.87 Å, half of the Am1–Am2 pairs at 5.98 Å and all of the Am1–Am1 pairs at 6.09 Å", "energy_meV_per_magnetic_atom": -20}, {"order": "spins opposed in none of the Am1–Am1 pairs at 5.87 Å, all of the Am2–Am2 pairs at 5.87 Å, half of the Am1–Am2 pairs at 5.98 Å and all of the Am1–Am1 pairs at 6.09 Å", "energy_meV_per_magnetic_atom": -20}, {"order": "parallel spins", "energy_meV_per_magnetic_atom": 0}]}, "structure": {"cell": {"a": 5.87, "b": 6.089, "c": 8.449, "alpha": 90, "beta": 89.96, "gamma": 89.92}, "sites": [["Sr", "2i", 0.0107, 0.5548, 0.7526], ["Ca", "2i", 0.4855, 0.0497, 0.7478], ["Bi", "1a", 0, 0, 0], ["Bi", "1h", 0.5, 0.5, 0.5], ["Am", "1b", 0, 0, 0.5], ["Am", "1e", 0.5, 0.5, 0], ["O", "2i", 0.1294, 0.0412, 0.2614], ["O", "2i", 0.2008, 0.3161, 0.9536], ["O", "2i", 0.1846, 0.2896, 0.5618], ["O", "2i", 0.3209, 0.7966, 0.9285], ["O", "2i", 0.2952, 0.8146, 0.5657], ["O", "2i", 0.3955, 0.5699, 0.2392]], "relaxed_in": "r²SCAN", "starting_structure": "a guess, made by putting other elements into another crystal's structure, with its cell estimated from like compounds, by learned potentials and a fit to DFT's volumes"}, "ground_state": {"method": "r²SCAN", "program": "dft", "energy_above_hull_meV_per_atom": 40}, "notes_on_the_results": {"notes": ["By their coarse meshes of k-points, the list's energies can be several meV off.", "Spins are opposed in all of the Am1–Am1 pairs at 5.87 Å and in all of the Am2–Am2 pairs at 5.87 Å. The spins form alternating (101) layers, 4.8 Å apart.", "This is the lowest state found from 14 collinear starts. The list's distances and energies, per Am, are from rougher runs with fewer k-points, on the structure relaxed from parallel spins. With the two compared states relaxed and with the full k-points, this state lies 27 meV per Am below parallel spins. The list leaves out further states, from −13.8 up.", "The ground state's band edges weren't searched for again with spin–orbit coupling, so its gap with that may be too wide."]}}